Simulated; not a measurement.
{"formula": "Zr5S8", "space_group": "R-3m", "property": "surface energy and work function", "of": {"face": "(1 0 -1 1)", "terminations": ["half a plane of S, with 2 Zr at 1.49 Å beneath it as cut", "half a plane of S, with 3 Zr at 1.50 Å beneath it as cut"]}, "method": {"name": "r²SCAN on a slab", "program": "dft", "known_error": "In our r²SCAN tests, work functions were 0.2 eV too low on average and up to 0.7 (37 faces of 16 crystals), and five elements' mean surface energies within 21% of measurement; compounds' are untested."}, "notes": ["The surface stress is rough: in our test on one face of a metal, it went from 0.8 to 1.9 N/m with the mesh and the thickness.", "The cut leaves half of one plane on each side, and a face that ends in a whole plane can have very different values.", "The cut breaks 13.0 Zr–S (2.55 to 2.61 Å) bonds per nm², for the two new faces together.", "The slab's two sides differ, so its energy and stress are their means, and any pair of numbers is in the order of the terminations.", "The slab is bare and stoichiometric. A learned potential (PET-OMat) chose its cut and starting positions, from which r²SCAN relaxed it, with its middle held. A reconstruction may have been missed, and no other thickness was tried."], "caution": "Some of these results are doubtful; see the notes after them.", "structure": {"cell": {"a": 7.28, "c": 17.972}, "sites": [["Zr", "3a", 0, 0, 0], ["Zr", "3b", 0, 0, 0.5], ["Zr", "9d", 0.5, 0, 0.5], ["S", "6c", 0, 0, 0.2473], ["S", "18h", 0.1649, 0.8351, 0.5854]], "relaxed_in": "r²SCAN", "starting_structure": "a guess, made by putting other elements into another crystal's structure, and relaxing or resizing it with learned potentials", "slab": {"atoms": 26, "thickness_A": 11.9, "surface_cell": {"a": 7.28, "b": 7.32, "gamma": 119.8}}}, "values": {"mean_surface_energy_J_per_m2": 0.83, "work_function_eV": [5.37, 4.55], "mean_tensile_surface_stress_averaged_over_directions_N_per_m": 1.2, "outer_atoms_move_out_from_slab_middle_A": [{"S": 0.11}, {"S": {"least": -0.14, "greatest": -0.01}}]}, "ground_state": {"method": "r²SCAN", "program": "dft", "energy_above_hull_meV_per_atom": 0, "magnetic_order": "none"}, "notes_on_the_results": {"notes": ["Relaxing forms new Zr–S bonds of 2.65 Å in place of severed ones.", "It moves S atoms by up to 2.1 Å, so the values are of a face that has rearranged, and may no longer end as it was cut.", "The remaining notes are on the crystal's structure and ground state.", "Learned potentials relaxed some other structures of this formula and put them higher, and DFT didn't calculate them, so one may still be lower."]}, "run_times": {"this_property": ["The learned potential PET-OMat, first guess at the structure, which DFT may not use (13 atoms): 7 s on 4 vCPUs (Intel Xeon).", "The learned potential PET-OMat, screening and relaxations of candidate slabs, 3 runs (at most 112 atoms): from 43 s (1 face) to 2.3 min (13 faces) on 16 vCPUs, summing to 4.0 min.", "r²SCAN relaxation in a fixed cell, 4 runs (cell with vacuum): from 17 s (26 atoms, 25 k-points, 5 steps) to 60 s (52 atoms, 15 k-points, 6 steps) on 16 vCPUs (AMD EPYC), summing to 2.2 min.", "r²SCAN single point, 8 runs: from 13 s (26 atoms, 64 k-points, cell with vacuum) to 77 s (26 atoms, 440 k-points) on 16 vCPUs (AMD EPYC), summing to 4.9 min.", "Together these used 3.0 vCPU-hours.", "These runs were for 4 cuts of its faces together."]}}